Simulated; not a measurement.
{"formula": "Ba3Se4I2", "space_group": "C2/c", "property": "lattice thermal conductivity", "of": {"temperature_K": 300}, "method": {"name": "the phonons' Boltzmann equation with three-phonon, four-phonon and isotope scattering, and wave-like tunnelling between branches, on forces from r²SCAN+rVV10", "program": "The DFT code, phono3py 4.13 and FourPhonon 1.3, with our own scripts for the force constants", "known_error": "In our test of r²SCAN near 300 K on 44 crystals that are bonded in three dimensions, it lay typically 13% above single crystals' measured values and 50% above polycrystals', and one in ten was off by a factor of 2."}, "notes": ["The crystal is taken as perfectly ordered, and any mixing of its elements on one kind of site, as in a solid solution, would usually lower the conductivity, and greatly if their masses differ widely.", "The conductivity is a mean over directions, for the perfect lattice as it is at 0 K, whether or not that survives to this temperature.", "The force constants were fitted to the forces in 78 randomly displaced supercells, with Born charges found by perturbation theory with r²SCAN.", "The strongest bonds set the cubic forces' share, which says little of a loosely held atom.", "The carriers' medians are weighted by the heat that each mode carries, and that of the free path needn't be the product of the other two. These medians follow whichever modes still carry the heat, so more scattering can raise them.", "Branches are counted from the lowest at each wavevector.", "The phonons' mesh has 350 wavevectors, and a listed mode's share of the heat is that of all its equivalent wavevectors together. The modes nearest Γ also stand for the longer waves that the mesh misses, so their shares, and those of the lowest frequencies, depend on the mesh. The four-phonon rates are sampled at random, so the lifetime and share of a mode that is scattered mostly that way can be far off.", "Tunnelling between branches is in the conductivity, and is left out of the shares of the heat and of the medians.", "An element's sites are numbered in the order in which the structure lists them.", "Wavevectors q are in the reciprocal axes of the conventional cell.", "The values leave out spin–orbit coupling.", "The remaining notes are on the crystal's structure and ground state.", "The gap in r²SCAN+rVV10 is typically 20 to 30% too narrow, by our tests."], "values": {"conductivity_W_per_m_K": 0.68, "conductivity_by_axis_W_per_m_K": {"a": 0.73, "b": 0.64, "c": 0.65}, "principal_conductivities_W_per_m_K": [0.63, 0.64, 0.77], "isotopically_pure_conductivity_W_per_m_K": 0.68, "conductivity_in_100_nm_grains_W_per_m_K": 0.56, "conductivity_by_axis_within_one_100_nm_grain_W_per_m_K": {"a": 0.6, "b": 0.53, "c": 0.53}, "frequency_below_which_heat_is_carried_in_100_nm_grains_cm-1": {"50%": 26, "90%": 88}, "percent_of_heat_by_the_lowest_three_branches_in_100_nm_grains": 58, "lattice_thermal_diffusivity_mm2_per_s": 0.6, "isochoric_heat_capacity_MJ_per_m3_K": 1.13, "heat_carriers": {"median_free_path_nm": 19, "median_speed_km_per_s": 1.4, "median_lifetime_ps": 11, "percent_of_heat_capacity_that_carries_half_the_heat": 0.6}, "frequency_below_which_heat_is_carried_cm-1": {"50%": 24, "90%": 79}, "percent_of_heat_by_frequency_cm-1": {"0 to 20": 43, "20 to 40": 28, "40 to 60": 10, "60 to 80": 9, "80 to 100": 4, "100 to 120": 4, "over 120": 2}, "percent_of_heat_by_branch": {"1": 21, "2": 22, "3": 25, "4": 2, "5": 2, "6": 2, "7 to 54": 27}, "modes_that_carry_the_most_heat": [{"branch": 3, "at": "q = (1/5, 0, 0)", "equivalent_wavevectors": 2, "frequency_cm-1": 14, "speed_km_per_s": 3.2, "lifetime_ps": 48, "percent_of_heat": 4.6}, {"branch": 3, "at": "q = (0, 0, 1/7)", "equivalent_wavevectors": 2, "frequency_cm-1": 16, "speed_km_per_s": 2.7, "lifetime_ps": 41, "percent_of_heat": 4.0}, {"branch": 3, "at": "q = (1/5, 1/5, 0)", "equivalent_wavevectors": 4, "frequency_cm-1": 25, "speed_km_per_s": 3.0, "lifetime_ps": 14, "percent_of_heat": 3.2}, {"branch": 3, "at": "q = (0, 1/5, 0)", "equivalent_wavevectors": 2, "frequency_cm-1": 20, "speed_km_per_s": 3.0, "lifetime_ps": 21, "percent_of_heat": 3.0}, {"branch": 2, "at": "q = (0, 1/5, 0)", "equivalent_wavevectors": 2, "frequency_cm-1": 11, "speed_km_per_s": 1.7, "lifetime_ps": 49, "percent_of_heat": 2.2}, {"branch": 2, "at": "q = (1/5, 0, 0)", "equivalent_wavevectors": 2, "frequency_cm-1": 8, "speed_km_per_s": 1.7, "lifetime_ps": 83, "percent_of_heat": 2.2}, {"branch": 1, "at": "q = (1/5, 0, −1/7)", "equivalent_wavevectors": 2, "frequency_cm-1": 9, "speed_km_per_s": 1.5, "lifetime_ps": 77, "percent_of_heat": 2.0}, {"branch": 3, "at": "q = (0, 1/5, 1/7)", "equivalent_wavevectors": 4, "frequency_cm-1": 25, "speed_km_per_s": 2.7, "lifetime_ps": 11, "percent_of_heat": 1.8}], "heat_capacity_weighted_anharmonic_linewidth_percent_of_frequency": 3.8, "that_linewidth_without_four_phonon_scattering_percent": 2.5, "cubic_forces_at_classical_thermal_displacements_percent_of_harmonic": 24, "four_phonon_percent_of_heat_carrying_phonons_scattering": 16, "tunnelling_percent_of_conductivity": 25}, "structure": {"cell": {"a": 15.176, "b": 10.429, "c": 8.385, "beta": 103.35}, "sites": [["Ba", "4e", 0, 0.1645, 0.25], ["Ba", "8f", 0.1727, 0.4041, 0.7436], ["Se", "8f", 0.0374, 0.3986, 0.9995], ["Se", "8f", 0.1968, 0.295, 0.3857], ["I", "8f", 0.1325, 0.0983, 0.928]], "relaxed_in": "r²SCAN+rVV10", "starting_structure": "a calculated one from the Open Quantum Materials Database"}, "ground_state": {"method": "r²SCAN+rVV10", "program": "dft", "energy_above_hull_meV_per_atom": 0, "magnetic_order": "none"}, "notes_on_the_results": {"notes": ["The direction of the lowest principal value lies 18° from c.", "The conductivity would be 17% higher without four-phonon scattering, and unchanged in the relaxation-time approximation.", "Our own correction for the longest sound waves, which phono3py's mesh samples poorly, gives 12% of the conductivity.", "The grains' walls are taken to scatter every phonon. The conductivity in grains includes 0.17 W/(m K) of tunnelling, which was calculated again with the walls' scattering added to the modes' widths. The values by axis within one grain include tunnelling.", "Tunnelling isn't calculated again for the mean values without four-phonon scattering and with one isotope of each element, but is held at 0.17 W/(m K).", "By the fitted force constants, the lowest optical mode at Γ is 35 cm⁻¹, with 58% of its kinetic energy on I, 22% on Ba (21% on Ba2) and 19% on Se (11% on Se2); and the lowest mode of the waves that double the cell, at q = (1/2, 1/2, 0), is 24 cm⁻¹, with 45% of its kinetic energy on Ba (35% on Ba2), 34% on Se (22% on Se1 and 12% on Se2) and 21% on I. Under 40 cm⁻¹ the fit can be off by tens of cm⁻¹, and can hide a weak instability. A mode can be low because its atoms are heavy, so these shares needn't show which atom is held most loosely.", "A separate calculation of its harmonic spectrum, by frozen waves, found no imaginary mode at its own wavevectors."]}, "run_times": {"this_property": ["Drawing of randomly displaced supercells: 1 s on 4 vCPUs (AMD EPYC).", "r²SCAN+rVV10 single point, 82 runs: from 9 s (54 atoms, 4 k-points) to 2.0 min (90 atoms, 12 k-points) on 16 vCPUs, summing to 40 min.", "r²SCAN DFPT permittivity and Born charges with their ground state (18 atoms, 30 k-points, further k-points of its own for the field's response): 45 s on 16 vCPUs (Intel Xeon).", "phono3py and FourPhonon, phonon Boltzmann transport with three-phonon scattering and randomly sampled four-phonon processes, after a fit of force constants to given forces (18 atoms, 350 three-phonon q-points): 4.5 min on 16 vCPUs (Intel Xeon).", "Together these used 12 vCPU-hours."]}}